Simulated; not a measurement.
{"formula": "Pr2Ni5B4", "space_group": "C2/m", "property": "surface energy and work function", "of": {"face": "(0 0 1)", "terminations": ["Ni, with Pr at 0.82 Å beneath it as cut", "Pr, with B at 1.06 Å beneath it as cut"]}, "method": {"name": "r²SCAN on a slab", "program": "our DFT code", "known_error": "In our r²SCAN tests, work functions were 0.2 eV too low on average and up to 0.7 (37 faces of 16 crystals), and five elements' mean surface energies within 21% of measurement; compounds' are untested."}, "notes": ["The slab has no spin, so any moment that Ni would take up at the face is left out.", "The surface stress is rough: in our test on one face of a metal, it went from 0.8 to 1.9 N/m with the mesh and the thickness.", "The cut breaks 28.1 Pr–Ni (3.13 to 3.36 Å), 12.1 Pr–Pr (3.44 to 3.63 Å), 8.0 Ni–Ni (2.54 Å), 8.0 Pr–B (2.92 Å) and 4.0 Ni–B (2.05 Å) bonds per nm², for the two new faces together.", "The slab's two sides differ, so its energy and stress are their means, and any pair of numbers is in the order of the terminations.", "The slab is bare and stoichiometric. A learned potential (PET-OMat) chose its cut and starting positions, from which r²SCAN relaxed it, with its middle held. A reconstruction may have been missed, and no other thickness was tried.", "The remaining notes are on the crystal's structure and ground state.", "Pr is calculated as trivalent, with its 4f electrons held in the core, so their moment and levels are left out. Its PAW file is pslibrary's, regenerated with an added f projector that was set by agreement with VASP."], "structure": {"cell": {"a": 9.751, "b": 5.1, "c": 6.774, "beta": 125.49}, "sites": [["Pr", "4i", 0.2743, 0, 0.8518], ["Ni", "2a", 0, 0, 0], ["Ni", "8j", 0.0763, 0.253, 0.3734], ["B", "4i", 0.2207, 0, 0.3403], ["B", "4i", 0.4017, 0, 0.3619]], "relaxed_in": "r²SCAN", "starting_structure": "a calculated one from the Materials Project", "slab": {"atoms": 22, "thickness_A": 11.0, "surface_cell": {"a": 5.1, "b": 5.5, "gamma": 117.6}}}, "values": {"mean_surface_energy_J_per_m2": 1.45, "work_function_eV": [3.1, 1.86], "mean_tensile_surface_stress_averaged_over_directions_N_per_m": 1.8, "outer_atoms_move_out_from_slab_middle_A": [{"Ni": -0.19}, {"Pr": -0.12}]}, "ground_state": {"method": "r²SCAN", "program": "our DFT code", "energy_above_hull_meV_per_atom": 0, "magnetic_order_without_4f_moments": "none"}, "notes_on_the_results": {"notes": ["Another cut of this face gives 1.43 J/m²."]}, "run_times": {"this_property": ["The learned potential PET-OMat, first guess at the structure, which DFT may not use (11 atoms): 10 s on 4 vCPUs (AMD EPYC).", "The learned potential PET-OMat, screening and relaxations of candidate slabs, 3 runs (at most 112 atoms): from 64 s (1 face) to 6.0 min (13 faces) on 16 vCPUs (AMD EPYC), summing to 8.1 min.", "Our DFT code, r²SCAN relaxation in a fixed cell, 4 runs (cell with vacuum): from 34 s (22 atoms, 64 k-points, 4 steps) to 69 s (44 atoms, 28 k-points, 5 steps) on 16 vCPUs (AMD EPYC), summing to 3.5 min.", "Our DFT code, r²SCAN single point, 8 runs: from 31 s (11 atoms, 1,440 k-points) to 77 s (22 atoms, 720 k-points) on 16 vCPUs (AMD EPYC), summing to 6.5 min.", "Together these used 4.9 vCPU-hours.", "These runs were for 4 cuts of its faces together."]}}